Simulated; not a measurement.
{"formula": "LiHfF5", "space_group": "C2/c", "property": "relaxed structure and formation energy", "method": {"name": "r²SCAN", "program": "dft", "known_error": "On oxides and halides in our tests, it missed measured formation enthalpies by 0.07 eV per atom and volumes by 1% on average. Its competing phases and elements may have used any of our builds. Put on one zero, their energies agreed within 0.13 meV per atom in nine of ten, but about one magnetic run in fifty ended in another state."}, "notes": ["The values with spin–orbit coupling rest on a further run, with no atom moved. All the others leave it out.", "The hull is built from a list of measured and predicted phases of these elements, in the same method. Most of those were relaxed by a learned potential and then loosely by DFT, which in a few left the potential's cell as it was.", "In our tests the cohesive energies of 22 transition metals missed by 0.4 eV per atom on average, and a compound carries its elements' errors in proportion.", "A label such as F1 counts that element's sites, in the structure's order.", "The formation energy is relative to bcc Li, hcp Hf and F₂ molecules.", "The gap of a halide in r²SCAN is typically 25 to 35% too narrow, by our tests."], "caution": "Some of these results are doubtful; see the notes after them.", "structure": {"cell": {"a": 8.366, "b": 7.142, "c": 7.998, "beta": 119.84}, "sites": [["Li", "4e", 0, 0.4287, 0.25], ["Hf", "4a", 0, 0, 0], ["F", "4e", 0, 0.9253, 0.25], ["F", "8f", 0.0318, 0.2632, 0.4465], ["F", "8f", 0.2301, 0.4639, 0.8517]], "relaxed_in": "r²SCAN", "before_relaxation": {"source": "a calculated one from the Alexandria database", "space_group": "C2/c", "cell": {"a": 8.402, "b": 7.753, "c": 8.06, "beta": 119.46}, "sites": [["Li", "4e", 0, 0.403, 0.25], ["Hf", "4a", 0, 0, 0], ["F", "4e", 0, 0.9341, 0.25], ["F", "8f", 0.0117, 0.2457, 0.4391], ["F", "8f", 0.2293, 0.488, 0.8585]]}}, "values": {"formation_energy_eV_per_atom": -3.781, "energy_above_hull_meV_per_atom": 61, "cohesive_energy_eV_per_atom": 5.54, "band_gap_eV": 7.7, "gap_is_direct": false, "least_direct_gap_eV": 7.74, "density_g_per_cm3": 4.49, "volume_Å3_per_atom": 14.8, "magnetic_order": "none", "formation_energy_with_spin_orbit_eV_per_atom": -3.778, "band_gap_with_spin_orbit_eV": 7.61, "least_direct_gap_with_spin_orbit_eV": 7.62, "dimensions_of_bonding": 3, "is_polar": false, "nearest_neighbours_Å": {"Li–F": 1.84, "Hf–F": 1.98}, "neighbours": {"Li": "4 F (2 at 1.84 and 2 at 1.88 Å) [LiF₄ tetrahedron, angles 102 to 131°]", "Hf": "6 F (4 at 1.98 and 2 at 2.07 Å) [HfF₆ octahedron]", "F1": "2 Hf at 2.07 Å (150° apart)", "F2": "1 Li at 1.88 Å and 1 Hf at 1.98 Å", "F3": "1 Li at 1.84 Å and 1 Hf at 1.98 Å"}, "shortest_distances_of_other_pairs_Å": {"Li–Hf": 3.66, "Hf–Hf": 4.0}, "lowest_mixture_of_other_formulas": [{"formula": "Li2HfF6", "space_group": "P-31m", "share_of_atoms": 0.643, "formation_energy_eV_per_atom": -3.712}, {"formula": "HfF4", "space_group": "P4_2/m", "share_of_atoms": 0.357, "formation_energy_eV_per_atom": -4.076, "structure_is_by_analogy": true}], "energy_above_that_mixture_meV_per_atom": 61}, "notes_on_the_results": {"notes": ["DFT reaches this structure both by itself and after a learned potential has taken the relaxation's first steps. No distortion of lower symmetry was looked for, except any that an order of spins or orbitals brings, so the crystal may be unstable against one.", "Through its 4 F, Li shares corners with 4 Hf. Through its 6 F, Hf shares corners with 4 Li and 2 Hf (Hf–F–Hf 150°).", "The HfF₄ in the mixture lies 6 meV per atom below a measured form, which is in space group C2/c (COD 1539700).", "Learned potentials relaxed some other structures of this formula and put them higher, and DFT didn't calculate them, so one may still be lower.", "No moments survive from a start with parallel spins.", "The band gap is indirect, from Γ to a point near k = (0.72, 0.03, 0). The least direct gap lies at Γ. Here k is in the reciprocal axes of the conventional cell."]}, "run_times": {"relaxation_and_ground_state": ["The learned potential PET-MAD, first guess at the structure, which DFT may not use (14 atoms): 12 s on 4 vCPUs (AMD EPYC).", "r²SCAN single point, 4 runs (14 atoms): from 6 s (32 k-points) to 14 s (180 k-points) on 4 vCPUs (AMD EPYC), summing to 40 s.", "r²SCAN relaxation (14 atoms, 60 k-points, 8 steps): 5 s on 16 vCPUs (AMD EPYC).", "r²SCAN relaxation, 2 runs (14 atoms, 32 k-points): 7 s (2 steps) and 14 s (7 steps) on 4 vCPUs (AMD EPYC).", "r²SCAN single point with band energies (14 atoms, 60 k-points, bands at 105 k-points): 5 s on 16 vCPUs (AMD EPYC).", "r²SCAN single point with band energies (14 atoms, 60 k-points, bands at 42 k-points): 11 s on 4 vCPUs (AMD EPYC).", "r²SCAN+SOC single point with band energies (14 atoms, 32 k-points, bands at 11 k-points): 5 s on 16 vCPUs (AMD EPYC).", "Together these used 9.6 vCPU-minutes."]}}